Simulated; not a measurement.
{"formula": "CuAlO(AsO4)", "space_group": "P2_1/c", "property": "effective masses", "method": {"name": "r²SCAN without spin–orbit coupling or phonons, as the bare bands' conductivity masses, averaged over each edge's carriers at 300 K", "program": "The DFT code and BoltzTraP2 26.3.1", "known_error": "We have no test on magnets or on bands as narrow as its electrons' and holes', whose masses depend strongly on the functional, and whose real carriers often hop as small polarons."}, "notes": ["A carrier's mass is the harmonic mean over directions.", "The distance to the next band is the least at one k-point, among the states within 0.1 eV of the edge.", "The moments are held in their order, which a real crystal may have lost at 300 K. Another order, even of nearly the same energy, can halve or double a heavy mass.", "Values are capped at 50 mₑ. A heavier mass is only rough, and the interpolation's noise can make it far too light.", "Coordinates of k are in the reciprocal axes of the conventional cell.", "The remaining notes are on the crystal's structure and ground state.", "r²SCAN can choose the wrong magnetic order, or give one to a crystal that really has none."], "caution": "Some of these results are doubtful; see the notes after them.", "structure": {"cell": {"a": 7.331, "b": 10.206, "c": 5.642, "beta": 100.26}, "sites": [["Cu", "4e", 0.0395, 0.1403, 0.0898], ["Al", "4e", 0.3535, 0.178, 0.5632], ["As", "4e", 0.2267, 0.6099, 0.9222], ["O", "4e", 0.0678, 0.6941, 0.0416], ["O", "4e", 0.1279, 0.5406, 0.6533], ["O", "4e", 0.2632, 0.2224, 0.2661], ["O", "4e", 0.3045, 0.0125, 0.6131], ["O", "4e", 0.405, 0.7032, 0.8757]], "relaxed_in": "r²SCAN", "starting_structure": "a measured one from the Crystallography Open Database"}, "values": {"electron_mass_mₑ": 27, "electron_masses_by_direction_mₑ": {"along b": 22, "normal to the ab plane": 26, "along a": 37}, "electron_density_of_states_mass_mₑ": 11, "effective_density_of_conduction_states_at_300_K_per_cm3": 9.5e+20, "conduction_bottom_at": "zone-boundary point k = (0.5, 0.5, 0)", "distance_to_the_next_conduction_band_of_its_spin_eV": 0.0, "hole_mass_mₑ": 15, "hole_masses_by_direction_mₑ": {"along c": 6.0, "along b": 46, "normal to the bc plane": "over 50"}, "hole_density_of_states_mass_mₑ": 12, "effective_density_of_valence_states_at_300_K_per_cm3": 9.9e+20, "valence_top_at": "zone-boundary point k = (0, 0.5, 0)", "distance_to_the_next_valence_band_of_its_spin_eV": 0.0}, "ground_state": {"method": "r²SCAN", "program": "dft", "energy_above_hull_meV_per_atom": 0, "magnetic_order": "antiferromagnetic"}, "notes_on_the_results": {"notes": ["Holes, whose edge lies at the zone-boundary point k = (0, 0.5, 0): 5.98 mₑ along c, 46.4 along b and 72 normal to the bc plane, with a harmonic mean of 14.8. Their density-of-states mass, with all bands and valleys, is 11.6 mₑ. At the edge's own wavevector, the next band of its spin lies 0.13 eV lower. Among the states within 0.1 eV of the edge, that vertical distance falls to zero.", "HSE06 puts the valence top near k = (0.2, 0, 0.2), so the holes' masses may differ from these.", "The gap of these bands, 1.86 eV, is well under HSE06's, 4.43, but HSE06 can overstate the gaps of such compounds, so either may be the nearer.", "The remaining notes are on the crystal's structure and ground state.", "Without a U, the gap in r²SCAN of a compound with moments on an open d shell can be several times too narrow."]}, "run_times": {"this_property": ["r²SCAN single point with band energies, 6 runs (32 atoms, 108 k-points, spin-polarised): from 57 s (bands at 1 k-point) to 4.8 min (bands at 320 k-points) on 16 vCPUs (AMD EPYC), summing to 14 min.", "BoltzTraP2, band interpolation and Boltzmann transport (32 atoms, 16 bands, 271 irreducible k-points): 4 s on 4 vCPUs (AMD EPYC).", "Together these used 3.8 vCPU-hours."]}}